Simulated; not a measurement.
{"formula": "BiNiV2O8", "space_group": "P-3m1", "property": "magnetic ordering temperature, exchange couplings and magnons", "method": {"name": "r²SCAN+U (U = 2.4 eV on Ni and 1 eV on V) fit to collinear orders' energies, with a classical Monte Carlo", "program": "The DFT code and UppASD 6.0.2", "known_error": "On oxides and fluorides with a U it was mostly too low, and came within a quarter of the measured ordering temperature for 7 of 9 in our first test but only 1 of 11 in a second, where it gave 0.1 to 2 times the measured one, and it was far too high for a ferromagnetic iodide."}, "notes": ["The couplings are from the energies of collinear orders, with the relaxed crystal held. 6 runs were made, in cells of up to 24 atoms. The k-meshes have 60 to 75 points.", "They are fitted to E = −Σ J e·e over pairs of unit vectors, so a positive J favours parallel spins. There are 3 couplings, out to 8.2 Å, which take in those of longer bonds. They have as many terms as there are energies, so nothing tests the fit.", "The Curie–Weiss temperature is much rougher than an ordering temperature, and can have the wrong sign where couplings compete.", "A coupling's neighbours are the number of such pairs that an atom of its first site has, on average.", "With the same couplings, quantum spins S would have mean-field and Curie–Weiss temperatures (S + 1)/S times as large as these classical ones.", "With a U the couplings and magnons may still be too strong. Classical spins order too low, which can hide that in the temperature.", "The values leave out spin–orbit coupling.", "The remaining notes are on the crystal's structure and ground state.", "In our tests on oxides of divalent Mn or Ni, the gap in r²SCAN with a U was mostly too narrow, by up to 1.8 eV.", "r²SCAN+U can choose the wrong magnetic order, or give one to a crystal that really has none."], "structure": {"cell": {"a": 5.649, "c": 5.991}, "sites": [["Bi", "1a", 0, 0, 0], ["Ni", "1b", 0, 0, 0.5], ["V", "2d", "1/3", "2/3", 0.203], ["O", "2d", "1/3", "2/3", 0.9351], ["O", "6i", 0.1596, 0.8404, 0.2797]], "relaxed_in": "r²SCAN+U (U = 2.4 eV on Ni and 1 eV on V)", "starting_structure": "a calculated one from the Alexandria database"}, "values": {"curie_temperature_K": 109, "mean_field_temperature_K": 338, "curie_weiss_temperature_K": 338, "model_keeps_the_order": true, "magnon_bandwidth_meV": 114, "spin_wave_stiffness_meV_Å2": 88, "exchange_stiffness_pJ_per_m": 0.64, "mean_spins_with_what_they_induce_μB": {"Ni": 3.0}, "chief_couplings": [{"pair": "Ni–Ni", "distance_Å": 5.65, "neighbours": 6, "J_meV": 0.7}, {"pair": "Ni–Ni", "distance_Å": 5.99, "neighbours": 2, "J_meV": 41.3}, {"pair": "Ni–Ni", "distance_Å": 8.23, "neighbours": 12, "J_meV": 0.06}]}, "ground_state": {"method": "r²SCAN+U", "program": "dft", "energy_above_hull_meV_per_atom": 142, "magnetic_order": "ferromagnetic"}, "notes_on_the_results": {"notes": ["All of one atom's couplings add up to: Ni +87.4 meV.", "In the model this order is stable against every small turn, so no spiral, canting or other order lies lower.", "The magnons are from linear spin-wave theory without anisotropy. Their stiffness is the geometric mean of three principal values that run from 26 to 990 meV Å²."]}, "run_times": {"this_property": ["r²SCAN+U single point, 6 runs (24 atoms, spin-polarised): from 14 s (75 k-points) to 21 s (60 k-points) on 16 vCPUs (AMD EPYC), summing to 1.7 min.", "UppASD, classical Heisenberg Monte Carlo temperature scan with the model's ground state and spin waves (1 spin and 10 couplings per cell, supercells of some thousands of spins): 21 s on 16 vCPUs (AMD EPYC).", "Together these used 33 vCPU-minutes."]}}